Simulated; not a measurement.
{"fragment": "SiCl2SiCl3", "formula": "Si2Cl5", "covered_by": "Co(Cp)*, 3 in the cell, or 2.0 a nm²", "abbreviations": {"Cp": "cyclopentadienyl, C5H5"}, "face": "CoSi₂(111)", "about": "Part of a network of reactions for the thermal atomic layer deposition of CoSi2 on itself. The slab was cut from the crystal at rev-vdW-DF2's lattice (a = 5.349 Å), and is 10.7 Å thick, with its lowest 50% of atoms held and Si outermost. In rev-vdW-DF2 it had the lowest surface energy of 18 endings of 9 low-index faces that aren't polar, each in its smallest cell, at chemical potentials midway between those of the film's equilibria with its two neighbouring solids. In rev-vdW-DF2's tests of this slab with Cl, CO and an adatom, a finer k-mesh than the energies' moved an energy of adsorption by up to 0.02 eV (1.6%), a wider cell (where the site was the same) by 0.01 eV (1.2%), and more held layers by 0.09 eV (7.5%), where the percentages are of those energies' mean size.", "method": "Plane-wave PAW DFT in our DFT code. rev-vdW-DF2 made the structures and vibrations, from starts that learned potentials proposed, and r²SCAN+rVV10, optB88-vdW and RPBE are single points on those structures. optB88-vdW is close kin to rev-vdW-DF2, so their agreement shows little. RPBE has no dispersion, so it binds large fragments too weakly, to the slab and to each other. A star marks what is adsorbed. Energies are electronic, with no zero-point energy unless they say so. PET-MAD ran with D3 dispersion. The slab is Co48Si96, with its lowest 72 atoms held, in a cell of 1.49 nm² by 30 Å, with a dipole correction. Its k-mesh is 2×2 shifted for structures and 3×3 shifted for energies, which are extrapolated from a Gaussian smearing of 0.2 eV. Each energy had a search for lower electronic states. rev-vdW-DF2's also tested for a magnet, and the other methods have spin only where it found one. In a bond or a structure the slab's atoms are marked (s) and the layer's (l), and z is from the slab's highest atom under the layer alone. Atoms count as bonded within 1.22 times the sum of their covalent radii plus 0.1 Å, and hollows of different stacking aren't told apart. Wavenumbers are with the slab held still, so by the reduced mass the stretch of a bond to one of its atoms is too low, by up to about half where that atom is much the lighter. The layer is held still too, so the stretch of a heavy atom's bond to one of its light atoms can be several times too low. The layer's copies are spectators, and whatever the equation names is added to them. Every structure has that same count, which stay whole on the slab but are arranged anew, and its energy is taken against the layer alone, as its own search arranged it, which needn't be the lowest way. What is added can squeeze the spectators into the rest of a small cell, which can cost more than on a wide face at this coverage. Only a metal atom that is added, bare or in a complex, may bond to spectators, and not if one of its ligands is their like. Any other bond to one counts as another species, and so as another step. Whether such a layer would form, or last at a process's temperature, isn't tested here.", "the_layer_alone_in_rev-vdW-DF2": {"copies_by_their_bonds": {"Co to 3 Co and 4 Si": 3}}, "known_errors": ["Against 9 binding energies of H, O and small molecules on Ru, Rh and Ir, derived from measurements, the mean absolute error was 0.33 eV (29% of the mean size) in rev-vdW-DF2, 0.49 (43%) in r²SCAN+rVV10, 0.33 (29%) in optB88-vdW and 0.29 (25%) in RPBE. In rev-vdW-DF2, all of them were too strong. RPBE's error is mostly that of NH₃ and two alkanes, which it binds too weakly or not at all. In rev-vdW-DF2, 7 differences between them of over 0.2 eV (0.61 on average) were 25% off, and 100% had the right sign. So rev-vdW-DF2 missed our pass mark (0.2 eV and 25%, with differences under 50% off and 85% right in sign). Trends between faces are barely tested. No measured case had a halogen, a precursor or a large ligand, or was on Mo or a compound.", "That check is of clean faces. Among spectators only two values were checked, water's binding among O on Ru and CO's barrier to burning among O on Rh (with 0.44 of a layer, against the measured 0.5), and the mean absolute error was 0.18 eV (20% of the mean size) in rev-vdW-DF2, 0.33 (37%) in r²SCAN+rVV10, 0.18 (21%) in optB88-vdW and 0.27 (30%) in RPBE. These are too few for a pass.", "A lower arrangement may exist. A fragment that is no step's reactant has seldom had such a start.", "Of 161 random states and tops on covered faces, a search twice as long from another seed found one lower by over 0.1 eV for 29 (18%), by 1.12 eV at most, and only a higher one for 25. It found one for 1 of the 2 that had none.", "In 14 random cases with no spin in the narrower cells, VASP's r²SCAN+rVV10 gave the saddles' heights over their two ends within 0.008 eV of this program's on average (1.0% of their mean size), and 0.04 eV at worst."], "search": "The learned potential PET-MAD relaxed 56 starts, and then 32 changes to the lowest. Some were set aside, as it bonded to a spectator (6 starts); it broke up (4 starts). Another learned potential relaxed the lowest again. DFT relaxed 3 of the proposed structures.", "reaction": "5 HCl(g) + 2 SiH4(g) → SiCl2SiCl3* + 6.5 H2(g)", "its_energy_eV": {"covered": {"rev-vdW-DF2": -5.58, "r²SCAN+rVV10": -5.84, "optB88-vdW": -5.86, "RPBE": -2.93, "range": "2.93 eV, 58% of their mean size (0.28 eV without RPBE)", "signs": "agree"}, "clean": {"rev-vdW-DF2": -5.22, "r²SCAN+rVV10": -5.41, "optB88-vdW": -5.38, "RPBE": -3.37}}, "rise_from_the_clean_face_eV": {"rev-vdW-DF2": -0.36, "r²SCAN+rVV10": -0.43, "optB88-vdW": -0.47, "RPBE": 0.43, "range": "0.90 eV, 213% of their mean size (0.11 eV without RPBE)", "signs": "differ, but only by RPBE's"}, "in_rev-vdW-DF2": {"bonded": "Si to 1 Co and 2 Si", "bonded_on_the_clean_face": "Si to 1 Co and 1 Si", "bonds_to_the_slab_Å": {"Si2–Co(s)": [2.22], "Si2–Si(s)": [2.83, 2.89]}, "own_bonds_Å": {"Cl1–Si2": 2.17, "Si2–Cl3": 2.16, "Si2–Si4": 2.4, "Si4–Cl5": 2.07, "Si4–Cl6": 2.09, "Si4–Cl7": 2.08}, "bader_charge_e": -0.45, "bader_charges_e": {"Cl1": -0.74, "Si2": 1.37, "Cl3": -0.74, "Si4": 1.88, "Cl5": -0.72, "Cl6": -0.75, "Cl7": -0.75}, "work_function_eV": {"the_layer_alone": 3.47, "with_it": 4.34}, "wavenumbers_cm-1": "21 40 50 68 79 100 110 123 136 139 151 168 196 209 249 340 402 416 509 518 533", "to_the_nearest_spectators_Å": ["Cl3–H(l) 2.43", "Cl3–H(l) 2.67", "Cl1–H(l) 2.73"], "structure_Å": "Cl1 0.00 0.00 2.95; Si2 1.07 1.55 1.88; Cl3 0.34 3.28 2.96; Si4 2.87 1.28 3.45; Cl5 2.16 1.57 5.38; Cl6 4.49 2.59 3.32; Cl7 3.65 -0.65 3.50; Co(s) 0.87 1.60 -0.33; Si(s) 1.98 -0.39 0.03; Si(s) 1.99 3.58 0.03; H(l) -1.72 2.00 3.21; H(l) -1.28 5.40 2.94; H(l) -1.46 -2.31 2.94"}, "notes": ["Some of the clean face's values are from a cell of another width."], "run_times": ["a search for a fragment's layers with the learned potential PET-MAD (232 atoms): 5,628 s on 16 vCPUs (AMD EPYC).", "anneals by molecular dynamics, and relaxations with a learned potential, and not DFT (177 atoms): 134 s on one shared H100.", "relaxations with a learned potential, and not DFT, 2 runs (177 to 184 atoms): 1 to 2 s each on one shared H100.", "rev-vdW-DF2 relaxation of a slab in our DFT code, 7 runs (177 to 184 atoms): 290 to 1,715 s each on 16 vCPUs (AMD EPYC, Intel Xeon).", "rev-vdW-DF2 single point on a slab in our DFT code, with a search for lower electronic states, 3 runs (177 to 184 atoms): 96 to 2,079 s each on 16 vCPUs (AMD EPYC, Intel Xeon).", "a search for a fragment's poses with the learned potential PET-MAD (151 atoms): 1,105 s on 16 vCPUs (AMD EPYC).", "a search for a fragment's poses among spectators with the learned potential PET-MAD (184 atoms): 849 s on 16 vCPUs (Intel Xeon).", "r²SCAN+rVV10 single point on a slab in our DFT code, with a search for lower electronic states, 2 runs (177 to 184 atoms): 376 to 396 s each on 16 vCPUs (AMD EPYC).", "optB88-vdW single point on a slab in our DFT code, with a search for lower electronic states, 2 runs (177 to 184 atoms): 115 to 262 s each on 16 vCPUs (AMD EPYC, Intel Xeon).", "RPBE single point on a slab in our DFT code, with a search for lower electronic states, 2 runs (177 to 184 atoms): 108 to 172 s each on 16 vCPUs (AMD EPYC, Intel Xeon).", "rev-vdW-DF2 force constants of an adsorbate by finite differences in our DFT code, 2 runs (184 atoms): 949 to 1,522 s each on 16 vCPUs (AMD EPYC, Intel Xeon)."]}